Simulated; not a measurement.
{"material": "amorphous Si₅₅Y₃₆Mg₉ oxide", "nominal_atomic_percent": {"Mg": 3.3, "O": 63.37, "Si": 20.15, "Y": 13.19}, "how_its_cells_were_made": "The learned potential PET-MAD-S 1.6 cooled 6 melts of about 99 atoms (starting temperature 3800 to 4300 K) at 83 to 95 K/ps, with its pressure corrected to DFT's, to 45% of their starting temperature, and then to 300 K in a few ps. VASP, in r²SCAN+rVV10 without spin, then relaxed each glass's atoms and volume at 0 K. Springs kept the hot anions from pairing. So fast a quench leaves more disorder than a real glass has, and the composition may really crystallise or unmix.", "cell": "Number 2 of 6. One cell's values scatter about the glass's.", "atoms_in_the_cell": {"Mg": 4, "O": 62, "Si": 20, "Y": 12}, "structure": {"method": "A learned potential's quench, last relaxed in r²SCAN+rVV10 by our DFT code.", "cubic_cell_side_angstrom": 10.827, "positions_angstrom": {"Mg": [[9.0, 9.69, 5.4], [8.12, 7.42, 9.4], [0.93, 1.38, 10.56], [10.09, 3.96, 4.32]], "O": [[5.2, 9.46, 2.3], [4.32, 9.61, 9.55], [1.93, 6.65, 1.89], [6.06, 1.08, 2.18], [9.81, 1.37, 9.88], [3.48, 5.25, 3.21], [7.72, 6.03, 4.95], [0.61, 7.57, 6.94], [6.93, 8.9, 8.95], [2.25, 1.85, 7.31], [7.77, 4.8, 7.28], [8.76, 7.37, 2.95], [3.07, 7.06, 6.74], [5.39, 7.69, 0.08], [3.15, 2.51, 2.09], [9.42, 1.37, 6.89], [8.72, 1.52, 1.59], [5.51, 6.33, 7.77], [3.61, 0.32, 0.81], [10.69, 3.04, 0.83], [10.23, 9.03, 1.44], [4.73, 1.65, 9.45], [1.94, 3.0, 9.84], [4.94, 1.55, 6.91], [10.71, 9.55, 4.41], [9.75, 9.54, 7.24], [0.37, 3.7, 7.79], [1.64, 5.86, 9.89], [2.82, 10.42, 5.98], [7.86, 9.75, 2.2], [8.8, 7.13, 7.19], [0.74, 4.52, 2.89], [2.85, 4.39, 8.16], [10.69, 2.02, 4.47], [3.45, 8.45, 3.75], [10.14, 5.71, 0.82], [5.24, 8.35, 6.28], [7.21, 5.71, 9.61], [6.25, 6.66, 2.77], [3.21, 0.26, 3.39], [6.35, 3.85, 1.61], [8.12, 7.64, 0.49], [10.06, 5.18, 5.88], [1.98, 10.71, 9.66], [5.65, 3.81, 8.36], [2.85, 3.99, 5.39], [8.57, 0.55, 4.42], [10.06, 7.9, 9.28], [7.21, 1.77, 8.39], [5.08, 3.25, 4.32], [1.45, 6.42, 4.54], [7.25, 8.54, 4.63], [1.17, 0.7, 1.63], [2.62, 8.66, 0.55], [7.23, 10.2, 6.53], [4.91, 5.79, 5.31], [5.3, 10.38, 4.7], [8.42, 3.06, 5.1], [3.91, 4.63, 10.79], [8.44, 3.5, 10.42], [6.4, 10.27, 0.12], [9.05, 4.19, 2.57]], "Si": [[2.66, 4.66, 9.84], [8.76, 8.44, 1.7], [1.87, 5.71, 3.17], [1.81, 3.09, 8.18], [6.47, 5.17, 8.3], [9.25, 2.31, 0.32], [2.7, 1.0, 2.0], [5.65, 2.18, 8.24], [3.07, 9.97, 10.62], [9.31, 1.7, 5.31], [5.79, 8.99, 10.09], [6.24, 9.4, 5.62], [10.13, 8.06, 7.68], [8.63, 5.78, 6.26], [4.25, 9.82, 3.59], [10.42, 4.41, 1.69], [6.44, 10.43, 1.73], [4.63, 6.86, 6.51], [4.16, 4.55, 4.56], [7.38, 7.12, 3.8]], "Y": [[7.67, 5.4, 0.95], [1.46, 5.55, 6.61], [10.19, 0.13, 2.84], [0.68, 7.43, 0.23], [1.69, 8.67, 5.25], [8.27, 10.69, 8.38], [3.45, 1.78, 5.28], [4.17, 7.22, 1.79], [7.17, 2.68, 3.22], [4.8, 2.7, 0.66], [9.09, 3.09, 8.21], [3.45, 0.12, 7.92]]}}, "density": {"method": "The volume that VASP's r²SCAN+rVV10 gave after the learned potential's quench.", "known_error": "It was 4% from the measured density (root mean square) in 45 oxide glasses and dense films.", "g_per_cm3": 3.56}, "thermal_conductivity": {"method": "Calculated by the harmonic theory of Allen and Feldman, in r²SCAN+rVV10 without spin, by our plane-wave PAW DFT code. That relaxed the cell's atoms again at its volume, to 0.003 eV/Å, and found its force constants by perturbation theory, at 500 eV and Γ. They were interpolated to 4×4×4 wavevectors, with the long-ranged forces of the Born charges. A mode's diffusivity sums its couplings to the others by the heat flux, and we gave that sum's delta function a Gaussian's standard deviation of 1.3 meV, which is four spacings of the lower half of the modes. The modes have Bose–Einstein statistics, and the structure is frozen at every temperature. Anharmonicity, the long free paths of sound waves, any electrons' heat and a film's interfaces are left out.", "known_error": "It usually reads low, and it failed its check on films. For about 55 bulk oxide glasses at room temperature, it gave a median 0.8 of the measured value, and 0.65 to 1.1 for eight in ten. About a quarter of those were measured as diffusivities, which we multiplied by our own heat capacities. For 19 oxide and nitride films the median was 0.8 too, but that range was 0.5 to 1.6, and it predicted the changes between one laboratory's films no better than assuming none. In–Zn and In–Ga–Zn oxides read 0.45 to 0.75, and no oxide of Hf or Zr could be checked. Other temperatures are nearly unchecked, and the cold values can be much lower still, as Si₃N₄'s was at 100 K.", "at_300_k_w_per_m_k": 0.74, "along_x_y_and_z_at_300_k_w_per_m_k": [0.757, 0.741, 0.721], "by_temperature_w_per_m_k": {"100 K": 0.39, "150 K": 0.532, "200 K": 0.626, "250 K": 0.692, "300 K": 0.74, "400 K": 0.803, "500 K": 0.842, "600 K": 0.867}}, "dielectric_response": {"method": "Perturbation theory in r²SCAN+rVV10 by our DFT code, on a shifted 2×2×2 mesh, with the ions' part from the harmonic modes at Γ. One soft mode can dominate that part in a cell.", "known_error": "These weren't themselves checked against measurements. In 356 oxide cells both constants were a median 2% above those of a method in VASP, whose static constant erred by about 25% against measured oxides. That one was 1.6 to 1.8 times too high for five of nine films with much La or Zr, and only 0.4 to 0.6 of the four highest measured constants, those of Nb₂O₅, SrTa₂O₆, LaLuO₃ and a bismuth borate.", "electronic_dielectric_constant": 2.9, "static_dielectric_constant": 8.57, "mean_born_charges_e": {"Mg": 2.03, "O": -1.86, "Si": 3.14, "Y": 3.71}}, "run_times": ["r²SCAN+rVV10 relaxation, perturbation theory with a field and Allen–Feldman sums in our DFT code (98 atoms): 455 s on 16 vCPUs (AMD EPYC)."]}